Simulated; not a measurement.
{"material": "ZnS with Mg on 16.7% of the cation sites, stress-free", "wanted": "its permittivity, stiffness and piezoelectric constants", "series": ["Wurtzites with 8 Mg on cation sites, in a cell of 48 formula units, stress-free: the host changes", "ZnS with n Mg on cation sites, in a cell of 48 formula units, stress-free: the number n changes", "ZnS with 8 X on cation sites, in a cell of 48 formula units, stress-free: the element X changes"], "method": "Plane-wave PAW DFT in our DFT code, at 0 K, in a neutral periodic cell of 48 formula units, Zn40Mg8S48, with a smooth cutoff centred at 570 eV (510 in HSE06). Structures were searched with the learned potential PET-MAD, and relaxed on the forces of r²SCAN+rVV10. The cations are in one fixed quasi-random arrangement. The cell's a and c are relaxed, and it keeps its hexagonal shape. Values in r²SCAN, PBEsol, LDA and HSE06 are each relaxed again in that functional, on its own lattice. Gaps are between the last filled and the first empty level on four k-points that include Γ, after a search for lower electronic states. Optical permittivities and Born charges are by perturbation theory, on k-points that our DFT code refines. The ions' harmonic response, the stiffness and the Berry phases are by finite differences on a shifted 2×2×2 k-mesh, and in HSE06 on those four points.", "definitions": "Permittivities are relative and at fixed strain, stiffnesses are at fixed field, and piezoelectric constants are the proper ones. All are those of one domain, with no part from moving walls, hopping defects or a change of phase. Axis 3 is c, from a cation to the anion that it bonds along c, and the tensors are averaged about it. d33f = e33/C33 and e31f = e31 − e33·C13/C33 are a clamped film's, kt² = e33²/(e33² + ε₀·ε33·C33), and the sound speed is the longitudinal one at open circuit. The effective polar frequency is that at which one vibration with all the Born charges' strength would give the ions' part of the permittivity. The shifts are means along axis 3, for a field or a strain along it, and linearity is tested only there. Coordinations are Hoppe's effective ones.", "known_errors": ["Mean errors of r²SCAN+rVV10 against measurements at room temperature, with marks that were set beforehand: undoped wurtzites' stiffness, 5% on 15 values (mark 10%); undoped wurtzites' piezoelectric constants, 17% on 6 values (mark 20%); undoped wurtzites' static permittivity, 8% on 5 values (mark 15%); d33 in wurtzite alloys other than AlScN, 57% on 4 values (mark 30%), which misses; their gain in d33, 37% on 6 changes with doping (mark 50%); wurtzites' optical permittivity, 12% on 11 values (mark 10%) and 37% on 5 changes with doping (mark 50%), which misses.", "Most alloys' measured values are films' or resonators', and laboratories differ by up to about half, so that error may not all be the method's. Strained films, GaN's piezoelectric constants and hosts other than AlN, GaN and ZnO weren't checked against measurements.", "Against denser k-meshes, in three alloys, the semilocal permittivities, stiffnesses and e33 moved by 0.2% at most, and the shears' e by under 2%.", "In 8 polar cells VASP, along our DFT code's patterns of shifts, differed on average by 12.6% in the ions' part of ε33, 1.2% in e33 and 0.3% in C33.", "In 12 nitride alloys, the standard deviation between two or three quasi-random arrangements was 0 to 8% in e33, 1 to 12% in d33f and 0 to 5% in ε33."], "phases": {"wurtzite": {"static_permittivity_33": {"r²SCAN+rVV10": 8.32, "r²SCAN": 8.42, "PBEsol": 8.88, "LDA": 8.68, "HSE06": 8.32}, "static_permittivity_11": {"r²SCAN+rVV10": 7.84, "r²SCAN": 7.93, "PBEsol": 8.35, "LDA": 8.19, "HSE06": 7.81}, "optical_permittivity_33": {"r²SCAN+rVV10": 5.2, "r²SCAN": 5.15, "PBEsol": 5.76, "LDA": 5.85, "HSE06": 4.91}, "optical_permittivity_11": {"r²SCAN+rVV10": 5.09, "r²SCAN": 5.05, "PBEsol": 5.64, "LDA": 5.73, "HSE06": 4.82}, "e33_C_per_m2": {"r²SCAN+rVV10": 0.29, "r²SCAN": 0.25, "PBEsol": 0.27, "LDA": 0.29, "HSE06": 0.24}, "e31_C_per_m2": {"r²SCAN+rVV10": -0.19, "r²SCAN": -0.17, "PBEsol": -0.18, "LDA": -0.2, "HSE06": -0.16}, "e15_C_per_m2": {"r²SCAN+rVV10": -0.15, "r²SCAN": -0.13, "PBEsol": -0.13, "LDA": -0.14, "HSE06": -0.12}, "d33_pm_per_V": {"r²SCAN+rVV10": 3.4, "r²SCAN": 2.9, "PBEsol": 3.3, "LDA": 3.4, "HSE06": 3.0}, "d31_pm_per_V": {"r²SCAN+rVV10": -2.0, "r²SCAN": -1.7, "PBEsol": -1.9, "LDA": -1.9, "HSE06": -1.7}, "d15_pm_per_V": {"r²SCAN+rVV10": -5.7, "r²SCAN": -4.8, "PBEsol": -5.0, "LDA": -5.1, "HSE06": -4.4}, "d33f_pm_per_V": {"r²SCAN+rVV10": 2.1, "r²SCAN": 1.81, "PBEsol": 2.0, "LDA": 2.01, "HSE06": 1.84}, "e31f_C_per_m2": {"r²SCAN+rVV10": -0.29, "r²SCAN": -0.25, "PBEsol": -0.27, "LDA": -0.3, "HSE06": -0.24}, "thickness_coupling_kt2_percent": {"r²SCAN+rVV10": 0.8, "r²SCAN": 0.6, "PBEsol": 0.7, "LDA": 0.8, "HSE06": 0.6}, "C33_GPa": {"r²SCAN+rVV10": 141, "r²SCAN": 138, "PBEsol": 134, "LDA": 146, "HSE06": 131}, "C11_GPa": {"r²SCAN+rVV10": 121, "r²SCAN": 119, "PBEsol": 116, "LDA": 126, "HSE06": 115}, "C12_GPa": {"r²SCAN+rVV10": 60, "r²SCAN": 57, "PBEsol": 58, "LDA": 63, "HSE06": 55}, "C13_GPa": {"r²SCAN+rVV10": 48, "r²SCAN": 45, "PBEsol": 47, "LDA": 51, "HSE06": 44}, "C44_GPa": {"r²SCAN+rVV10": 26, "r²SCAN": 27, "PBEsol": 26, "LDA": 27, "HSE06": 27}, "sound_speed_along_c_km_per_s": {"r²SCAN+rVV10": 6.12, "r²SCAN": 6.08, "PBEsol": 5.95, "LDA": 6.11, "HSE06": 5.98}, "gap_eV": {"r²SCAN+rVV10": 2.95, "r²SCAN": 2.95, "PBEsol": 2.31, "LDA": 2.34, "HSE06": 3.52}, "lattice_constants_A": {"r²SCAN+rVV10": [3.828, 6.265], "r²SCAN": [3.843, 6.287], "PBEsol": [3.821, 6.251], "LDA": [3.777, 6.187], "HSE06": [3.866, 6.312]}, "what_explains_them_in_r²SCAN+rVV10": {"c_over_a": 1.637, "mean_u": 0.3749, "least_and_most_buckling_of_a_column_A": [0.7, 0.81], "volume_per_cation_site_A3": 39.75, "density_g_per_cm3": 3.785, "by_element": {"Zn": {"coordination": 4.0, "bond_A": 2.332, "bader_charge_e": 0.97, "born_charge_11_33_e": [1.92, 2.01], "shift_against_S_pm_per_MV_per_cm": 0.34, "shift_against_S_pm_per_percent_of_strain": 1.04}, "Mg": {"coordination": 4.0, "bond_A": 2.42, "bader_charge_e": 1.67, "born_charge_11_33_e": [1.94, 2.03], "shift_against_S_pm_per_MV_per_cm": 0.34, "shift_against_S_pm_per_percent_of_strain": 1.86}, "S": {"coordination": 4.0, "bond_A": 2.344, "bader_charge_e": -1.09, "born_charge_11_33_e": [-1.92, -2.01]}}, "effective_polar_frequency_11_33_per_cm": [291, 286], "ions'_part_of_the_permittivity_33": {"linear": 3.12, "between fields of ±1 MV/cm": 3.12}, "with_the_ions_clamped": {"e33_C_per_m2": -0.66, "C33_GPa": 175}, "ions'_part_of_e33_C_per_m2": {"linear": 0.96, "between strains of ±0.5%": 0.96}}}}, "changes": {"from": "ZnS, stress-free", "the wurtzite phase's static permittivity along c": {"r²SCAN+rVV10": -0.31, "r²SCAN": -0.34, "PBEsol": -0.32, "LDA": -0.31, "HSE06": -0.29, "methods_agree_on_the_sign": "yes"}, "the wurtzite phase's e33, in C/m²": {"r²SCAN+rVV10": 0.08, "r²SCAN": 0.09, "PBEsol": 0.1, "LDA": 0.1, "HSE06": 0.08, "methods_agree_on_the_sign": "yes"}, "the wurtzite phase's d33 with its plane clamped, in pm/V": {"r²SCAN+rVV10": 0.75, "r²SCAN": 0.75, "PBEsol": 0.87, "LDA": 0.84, "HSE06": 0.76, "methods_agree_on_the_sign": "yes"}, "the wurtzite phase's thickness coupling kt², in %": {"r²SCAN+rVV10": 0.4, "r²SCAN": 0.4, "PBEsol": 0.5, "LDA": 0.5, "HSE06": 0.4, "methods_agree_on_the_sign": "yes"}, "the wurtzite phase's C33, in GPa": {"r²SCAN+rVV10": -14, "r²SCAN": -14, "PBEsol": -16, "LDA": -18, "HSE06": -12, "methods_agree_on_the_sign": "yes"}}, "r²SCAN+rVV10_structure_of_the_wurtzite_phase": {"cell_A": [[11.483, 0.0, 0.0], [0.0, 13.259, 0.0], [0.0, 0.0, 12.53]], "fractional_positions": {"Zn": "0.0008 0.0004 0.9997; 0.1656 0.2488 0.9997; 0.0000 0.1652 0.2504; 0.1643 0.4136 0.2487; 0.9978 0.0003 0.4999; 0.1637 0.2498 0.5004; 0.9993 0.1670 0.7500; 0.1637 0.4138 0.7516; 0.0017 0.5004 0.9986; 0.1643 0.7513 0.0000; 0.0009 0.6686 0.2504; 0.1644 0.9190 0.2484; 0.9984 0.4999 0.5022; 0.1622 0.7520 0.4999; 0.9989 0.6667 0.7497; 0.1633 0.9190 0.7517; 0.3315 0.0004 0.0006; 0.4996 0.2504 0.0016; 0.3317 0.1681 0.2485; 0.5011 0.4113 0.2495; 0.5021 0.2483 0.4982; 0.3319 0.1651 0.7517; 0.3314 0.4975 0.0035; 0.4994 0.7501 0.9983; 0.5000 0.9202 0.2505; 0.5036 0.7519 0.5024; 0.5008 0.9186 0.7500; 0.8343 0.2506 0.9982; 0.6679 0.1649 0.2519; 0.6698 0.9997 0.5006; 0.8340 0.2495 0.5020; 0.6683 0.1658 0.7483; 0.8355 0.4172 0.7509; 0.6665 0.4999 0.9985; 0.8363 0.7491 0.9985; 0.8357 0.9176 0.2515; 0.6699 0.4999 0.5029; 0.8345 0.7496 0.5013; 0.6701 0.6688 0.7510; 0.8358 0.9164 0.7485", "Mg": "0.3325 0.0011 0.4986; 0.5010 0.4130 0.7499; 0.3318 0.6677 0.2481; 0.3322 0.4987 0.4964; 0.3312 0.6685 0.7507; 0.6675 0.0004 0.9985; 0.8350 0.4152 0.2486; 0.6675 0.6687 0.2490", "S": "0.9994 0.0012 0.1861; 0.1646 0.2484 0.1860; 0.9987 0.1658 0.4371; 0.1584 0.4136 0.4346; 0.9993 0.0021 0.6863; 0.1660 0.2484 0.6874; 0.9998 0.1663 0.9363; 0.1662 0.4148 0.9380; 0.0055 0.5040 0.1845; 0.1610 0.7548 0.1852; 0.9991 0.6653 0.4371; 0.1598 0.9159 0.4342; 0.0007 0.5002 0.6885; 0.1593 0.7549 0.6859; 0.0011 0.6657 0.9357; 0.1661 0.9173 0.9379; 0.3323 0.0015 0.1880; 0.5012 0.2460 0.1878; 0.3322 0.1735 0.4344; 0.5079 0.4140 0.4362; 0.3317 0.9991 0.6921; 0.4996 0.2416 0.6841; 0.3332 0.1671 0.9384; 0.4988 0.4166 0.9430; 0.3332 0.4926 0.1899; 0.4998 0.7575 0.1834; 0.3334 0.6740 0.4420; 0.5062 0.9159 0.4365; 0.3274 0.4964 0.6888; 0.5060 0.7532 0.6881; 0.3315 0.6650 0.9449; 0.4942 0.9151 0.9355; 0.6683 0.9997 0.1920; 0.8337 0.2435 0.1844; 0.6690 0.1656 0.4382; 0.8339 0.4157 0.4424; 0.6688 0.9995 0.6878; 0.8338 0.2509 0.6882; 0.6664 0.1728 0.9342; 0.8346 0.4176 0.9378; 0.6618 0.4975 0.1838; 0.8395 0.7536 0.1846; 0.6679 0.6660 0.4426; 0.8341 0.9153 0.4380; 0.6721 0.5029 0.6886; 0.8349 0.7507 0.6873; 0.6675 0.6672 0.9378; 0.8395 0.9139 0.9343"}}, "run_times": ["one phase's search with PET-MAD, and its r²SCAN+rVV10 relaxations in our DFT code, 2 runs (96 atoms): 119 to 126 s each on 8 vCPUs (AMD EPYC, Intel Xeon).", "r²SCAN+rVV10 relaxations and responses to fields and strains, for 1 phase, in our DFT code (96 atoms): 5,540 s on 16 vCPUs (Intel Xeon).", "the phases relaxed again in r²SCAN, in our DFT code, with steps from PET-MAD (96 atoms): 166 s on 8 vCPUs (Intel Xeon).", "r²SCAN relaxations and responses to fields and strains, for 1 phase, in our DFT code (96 atoms): 3,215 s on 16 vCPUs (AMD EPYC).", "the phases relaxed again in PBEsol, in our DFT code, with steps from PET-MAD (96 atoms): 32 s on 8 vCPUs (AMD EPYC).", "PBEsol relaxations and responses to fields and strains, for 1 phase, in our DFT code (96 atoms): 3,685 s on 16 vCPUs (AMD EPYC).", "the phases relaxed again in LDA, in our DFT code, with steps from PET-MAD (96 atoms): 63 s on 8 vCPUs (AMD EPYC).", "LDA relaxations and responses to fields and strains, for 1 phase, in our DFT code (96 atoms): 5,601 s on 16 vCPUs (Intel Xeon).", "HSE06 relaxations and responses to fields and strains, for 1 phase, in our DFT code (96 atoms): 342 s on one H100."]}